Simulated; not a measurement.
{"formula": "C14H13BrO3", "space_group": "P-1", "property": "electric field gradients and quadrupole couplings", "method": {"name": "r²SCAN+rVV10", "program": "dft", "known_error": "In our tests on 74 crystals, 83 quadrupole couplings of various elements lay typically 10% from the measured ones, and within 25% four times in five, though small ones can be far off."}, "notes": ["The gradients are for atoms at rest. Vzz is the tensor's principal value of largest size. A coupling is the size of eQVzz/h, for the isotope's tabulated quadrupole moment Q (Stone, IAEA, INDC(NDS)-0833, 2021). A site's number counts its element's sites in the structure's order.", "Our tests had no ²H. Where water or a CH₃, NH₃ or NH₄ group turns, a measured coupling is an average, and can be far smaller.", "The remaining notes are on the crystal's structure and ground state.", "In a crystal of molecules, the gap in r²SCAN+rVV10 was typically 35 to 45% narrower than by G₀W₀ in our tests."], "caution": "Some of these results are doubtful; see the notes after them.", "structure": {"cell": {"a": 5.905, "b": 9.998, "c": 11.196, "alpha": 68.53, "beta": 83.52, "gamma": 84.79}, "sites": [["C", "2i", -0.0114, 0.4462, 0.1677], ["C", "2i", 0.0564, 0.2499, 0.5674], ["C", "2i", 0.0823, 0.1868, 0.4742], ["C", "2i", 0.2377, 0.0677, 0.8705], ["C", "2i", 0.236, 0.3199, 0.5851], ["C", "2i", 0.2219, 0.4959, 0.1393], ["C", "2i", 0.2385, 0.2576, 0.1631], ["C", "2i", 0.2875, 0.192, 0.3976], ["C", "2i", 0.3044, 0.1355, 0.289], ["C", "2i", 0.3677, 0.3886, 0.1325], ["C", "2i", 0.4422, 0.3237, 0.5106], ["C", "2i", 0.4631, 0.0257, 0.8151], ["C", "2i", 0.461, 0.9319, 0.7361], ["C", "2i", 0.4677, 0.2605, 0.4177], ["H", "2i", 0.0588, 0.8666, 0.5401], ["H", "2i", 0.1031, 0.7568, 0.3729], ["H", "2i", 0.0953, 0.0598, 0.82], ["H", "2i", 0.2147, 0.993, 0.9703], ["H", "2i", 0.2161, 0.3699, 0.6572], ["H", "2i", 0.2394, 0.176, 0.8723], ["H", "2i", 0.1789, 0.0539, 0.31], ["H", "2i", 0.254, 0.2164, 0.0843], ["H", "2i", 0.3316, 0.8524, 0.7813], ["H", "2i", 0.3722, 0.7312, 0.6417], ["H", "2i", 0.3956, 1.0022, 0.6444], ["H", "2i", 0.4488, 0.609, 0.8831], ["H", "2i", 0.4166, 0.6223, 0.4763], ["O", "2i", 0.0019, 0.3052, 0.1789], ["O", "2i", 0.1906, 0.4898, 0.8206], ["O", "2i", 0.3573, 0.9368, 0.1662], ["Br", "2i", 0.28, 0.6801, 0.1286]], "relaxed_in": "r²SCAN+rVV10", "starting_structure": "a measured one from the Crystallography Open Database"}, "values": {"sites": {"C1": {"Vzz_1e21_V_per_m2": -3.49, "asymmetry": 0.7}, "C2": {"Vzz_1e21_V_per_m2": 3.11, "asymmetry": 0.08}, "C3": {"Vzz_1e21_V_per_m2": 2.77, "asymmetry": 0.24}, "C4": {"Vzz_1e21_V_per_m2": 0.75, "asymmetry": 0.27}, "C5": {"Vzz_1e21_V_per_m2": 3.18, "asymmetry": 0.03}, "C6": {"Vzz_1e21_V_per_m2": -2.58, "asymmetry": 0.69}, "C7": {"Vzz_1e21_V_per_m2": 4.27, "asymmetry": 0.2}, "C8": {"Vzz_1e21_V_per_m2": 2.57, "asymmetry": 0.47}, "C9": {"Vzz_1e21_V_per_m2": -1.05, "asymmetry": 0.96}, "C10": {"Vzz_1e21_V_per_m2": 3.5, "asymmetry": 0.36}, "C11": {"Vzz_1e21_V_per_m2": 3.14, "asymmetry": 0.1}, "C12": {"Vzz_1e21_V_per_m2": 5.66, "asymmetry": 0.18}, "C13": {"Vzz_1e21_V_per_m2": 0.63, "asymmetry": 0.24}, "C14": {"Vzz_1e21_V_per_m2": 2.87, "asymmetry": 0.13}, "H1": {"Vzz_1e21_V_per_m2": 2.86, "asymmetry": 0.06, "isotope": "2H", "quadrupole_coupling_size_MHz": 0.198, "highest_NQR_line_MHz": 0.151}, "H2": {"Vzz_1e21_V_per_m2": 2.84, "asymmetry": 0.05, "isotope": "2H", "quadrupole_coupling_size_MHz": 0.197, "highest_NQR_line_MHz": 0.15}, "H3": {"Vzz_1e21_V_per_m2": 2.78, "asymmetry": 0.04, "isotope": "2H", "quadrupole_coupling_size_MHz": 0.192, "highest_NQR_line_MHz": 0.146}, "H4": {"Vzz_1e21_V_per_m2": 2.72, "asymmetry": 0.03, "isotope": "2H", "quadrupole_coupling_size_MHz": 0.188, "highest_NQR_line_MHz": 0.142}, "H5": {"Vzz_1e21_V_per_m2": 2.79, "asymmetry": 0.05, "isotope": "2H", "quadrupole_coupling_size_MHz": 0.193, "highest_NQR_line_MHz": 0.147}, "H6": {"Vzz_1e21_V_per_m2": 2.77, "asymmetry": 0.02, "isotope": "2H", "quadrupole_coupling_size_MHz": 0.191, "highest_NQR_line_MHz": 0.145}, "H7": {"Vzz_1e21_V_per_m2": 2.65, "asymmetry": 0.01, "isotope": "2H", "quadrupole_coupling_size_MHz": 0.183, "highest_NQR_line_MHz": 0.138}, "H8": {"Vzz_1e21_V_per_m2": 2.63, "asymmetry": 0.08, "isotope": "2H", "quadrupole_coupling_size_MHz": 0.182, "highest_NQR_line_MHz": 0.14}, "H9": {"Vzz_1e21_V_per_m2": 2.66, "asymmetry": 0.06, "isotope": "2H", "quadrupole_coupling_size_MHz": 0.184, "highest_NQR_line_MHz": 0.14}, "H10": {"Vzz_1e21_V_per_m2": 2.86, "asymmetry": 0.07, "isotope": "2H", "quadrupole_coupling_size_MHz": 0.198, "highest_NQR_line_MHz": 0.152}, "H11": {"Vzz_1e21_V_per_m2": 2.63, "asymmetry": 0.04, "isotope": "2H", "quadrupole_coupling_size_MHz": 0.182, "highest_NQR_line_MHz": 0.138}, "H12": {"Vzz_1e21_V_per_m2": 2.87, "asymmetry": 0.04, "isotope": "2H", "quadrupole_coupling_size_MHz": 0.198, "highest_NQR_line_MHz": 0.151}, "H13": {"Vzz_1e21_V_per_m2": 2.87, "asymmetry": 0.05, "isotope": "2H", "quadrupole_coupling_size_MHz": 0.198, "highest_NQR_line_MHz": 0.151}, "O1": {"Vzz_1e21_V_per_m2": 14.6, "asymmetry": 0.63, "isotope": "17O", "quadrupole_coupling_size_MHz": 9.04, "highest_NQR_line_MHz": 2.54}, "O2": {"Vzz_1e21_V_per_m2": -14.0, "asymmetry": 0.04, "isotope": "17O", "quadrupole_coupling_size_MHz": 8.69, "highest_NQR_line_MHz": 2.61}, "O3": {"Vzz_1e21_V_per_m2": -17.3, "asymmetry": 0.26, "isotope": "17O", "quadrupole_coupling_size_MHz": 10.7, "highest_NQR_line_MHz": 3.16}, "Br": {"Vzz_1e21_V_per_m2": 80.1, "asymmetry": 0.16, "Vzz_axis": "towards a neighbouring C", "isotope": "79Br", "quadrupole_coupling_size_MHz": 598, "highest_NQR_line_MHz": 300}}}, "ground_state": {"method": "r²SCAN+rVV10", "program": "dft", "energy_above_hull_meV_per_atom": 217, "magnetic_order": "none"}, "notes_on_the_results": {"notes": ["By Löwdin's projections, Br's p orbital along the axis of Vzz holds 1.14 electrons, and the two across it 1.93 each on average. These counts move charge from anions to cations, so they compare only between sites with like neighbours, and to about 0.03 electron. In our tests such counts followed large changes of a gradient, but not always those of about 10%.", "Where the asymmetry is near 1, Vzz's sign and axis say little.", "The remaining notes are on the crystal's structure and ground state.", "The crystal's relaxation moved far from the starting structure.", "Its volume ends 6% smaller than in the measured structure from which it began. The calculation leaves out thermal and zero-point expansion."]}, "run_times": {"this_property": ["r²SCAN+rVV10 single point with electric field gradients (62 atoms, 72 k-points): 27 s on 16 vCPUs (Intel Xeon).", "r²SCAN+rVV10 single point (62 atoms, 72 k-points): 45 s on 16 vCPUs (Intel Xeon).", "Together these used 19 vCPU-minutes."]}}